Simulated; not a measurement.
{"formula": "ZnIn2VO6", "space_group": "P1", "property": "relaxed structure and formation energy", "method": {"name": "r²SCAN+U (U = 1 eV on V)", "program": "dft", "known_error": "On oxides and halides with a U in our tests, it missed measured formation enthalpies by 0.03 eV per atom and volumes by 1% on average. Its competing phases and elements may have used any of our builds. Put on one zero, their energies agreed within 0.13 meV per atom in nine of ten, but about one magnetic run in fifty ended in another state."}, "notes": ["A learned potential took the relaxation's first steps, and DFT finished it. No distortion of lower symmetry was looked for, except any that an order of spins or orbitals brings, so the crystal may be unstable against one.", "The hull is built from a list of measured and predicted phases of these elements, in the same method. Most of those were relaxed by a learned potential and then loosely by DFT, which in a few left the potential's cell as it was.", "The energies of the metals with a U, and of O₂, F₂ and Cl₂, each have a shift that is fitted to measured formation enthalpies.", "A label such as In1 counts that element's sites, in the structure's order.", "The formation energy is relative to hcp Zn, tetragonal In, V's fitted energy and O₂'s fitted energy.", "Our list of phases has no other structure of this formula, so none was compared.", "In our tests on six oxides and oxyhalides of Ti or V with one d electron, the gap in r²SCAN with a U was 0.1 to 0.7 eV too narrow in three, but about 0.8 too wide in the three whose measured gaps are only 0.1 to 0.2 eV.", "r²SCAN+U can choose the wrong magnetic order, or give one to a crystal that really has none.", "A U can give moments to a compound with one d electron that really has none, as it does the metal SrVO₃, and VO₂, whose ions really pair."], "caution": "Some of these results are doubtful; see the notes after them.", "structure": {"cell": {"a": 5.214, "b": 5.319, "c": 5.572, "alpha": 117.06, "beta": 91.66, "gamma": 118.38}, "sites": [["Zn", "1a", 0, 0, 0], ["In", "1a", 0.2211, 0.4751, 0.6859], ["In", "1a", 0.7086, 0.4615, 0.1906], ["V", "1a", 0.51, 0.0433, 0.5572], ["O", "1a", 0.1424, 0.6129, 0.3916], ["O", "1a", 0.3074, 0.2309, 0.8511], ["O", "1a", 0.3768, 0.2051, 0.3535], ["O", "1a", 0.6232, 0.9632, 0.8582], ["O", "1a", 0.7528, 0.9523, 0.3745], ["O", "1a", 0.8749, 0.5299, 0.8453]], "relaxed_in": "r²SCAN+U (U = 1 eV on V)", "before_relaxation": {"source": "a calculated one from the Alexandria database", "space_group": "P1", "cell": {"a": 5.285, "b": 5.4, "c": 5.665, "alpha": 116.86, "beta": 91.86, "gamma": 118.34}, "sites": [["Zn", "1a", 0, 0, 0], ["In", "1a", 0.2202, 0.4764, 0.686], ["In", "1a", 0.7096, 0.4672, 0.196], ["V", "1a", 0.5102, 0.0499, 0.5658], ["O", "1a", 0.142, 0.6186, 0.3978], ["O", "1a", 0.31, 0.2354, 0.8538], ["O", "1a", 0.3779, 0.2111, 0.3574], ["O", "1a", 0.6227, 0.967, 0.8639], ["O", "1a", 0.7539, 0.9548, 0.3807], ["O", "1a", 0.8772, 0.5325, 0.85]]}}, "values": {"formation_energy_eV_per_atom": -2.0, "energy_above_hull_meV_per_atom": 57, "band_gap_eV": 1.25, "gap_is_direct": false, "least_direct_gap_eV": 1.34, "density_g_per_cm3": 6.38, "volume_Å3_per_atom": 11.5, "magnetic_order": "ferromagnetic", "kind_of_order_is_decided_in_this_method": true, "net_moment_μB_per_formula_unit": 1.0, "dimensions_of_bonding": 3, "is_polar": true, "nearest_neighbours_Å": {"V–O": 1.76, "Zn–O": 1.97, "In–O": 2.08}, "neighbours": {"Zn": "6 O (4 at 1.97 to 2.17 and 2 at 2.53 to 2.66 Å) [ZnO₆ octahedron, uneven bonds, angles 72 to 114°]", "In1 and In2": "6 O at 2.08 to 2.37 Å [InO₆ octahedron, uneven bonds, angles 73 to 110°]", "V": "6 O at 1.76 to 2.10 Å [VO₆ octahedron, uneven bonds, angles 78 to 103°]", "O1 and O5": "1 V at 1.76 to 1.89 Å, 2 In at 2.08 to 2.37 Å and 1 Zn at 2.53 to 2.66 Å", "O2, O3, O4 and O6": "1 Zn at 1.97 to 2.17 Å, 2 In at 2.09 to 2.24 Å and 1 V at 1.98 to 2.10 Å"}, "shortest_distances_of_other_pairs_Å": {"In–V": 2.99, "Zn–In": 3.1, "Zn–V": 3.66, "In–In": 3.74}, "lowest_mixture_of_other_formulas": [{"formula": "In2O3", "space_group": "Ia-3", "share_of_atoms": 0.5, "formation_energy_eV_per_atom": -1.94, "structure_is_from": "the Materials Project"}, {"formula": "Zn3V2O8", "space_group": "Cmce", "share_of_atoms": 0.325, "formation_energy_eV_per_atom": -2.085, "structure_is_from": "the Materials Project"}, {"formula": "ZnV2O4", "space_group": "I4_1/a", "share_of_atoms": 0.175, "formation_energy_eV_per_atom": -2.34, "structure_is_from": "the Materials Project"}], "energy_above_that_mixture_meV_per_atom": 57}, "notes_on_the_results": {"notes": ["Through its 6 O, Zn shares a face with 1 In, edges with 3 In, and corners with 3 In and 6 V. Through its 6 O, In1 shares a face with 1 Zn, edges with 3 V, and corners with 3 Zn and 6 In (In–O–In 121 to 129°). Through its 6 O, In2 shares a face with 1 V, edges with 3 Zn, and corners with 6 In (In–O–In 121 to 129°) and 3 V. Through its 6 O, V shares a face with 1 In, edges with 3 In, and corners with 6 Zn and 3 In.", "Occupations of the d shells' natural orbitals, out of 1 for each spin, with U = 1 eV on V: V, majority 0.98, 0.36, 0.29, 0.23, 0.22 and minority 0.31, 0.28, 0.18, 0.17, 0.10.", "The electrons with a U may settle in several states, and this is the lowest that a search found in this cell.", "The band gap is indirect, from a point near k = (−0.3, 0.48, 0.29) to the zone-boundary point k = (0.5, −0.5, 0). Both edges of the gap belong to the majority spin. The least direct gap within one spin lies at a point near k = (0.52, −0.45, 0.11). Here k is in the reciprocal axes of the conventional cell."]}, "run_times": {"relaxation_and_ground_state": ["The learned potential PET-OMat, first guess at the structure, which DFT may not use (10 atoms): 12 s on 4 vCPUs (AMD EPYC).", "r²SCAN+U single point, 9 runs (10 atoms): from 12 s (100 k-points, light settings) to 30 s (100 k-points, spin-polarised) on 4 vCPUs (AMD EPYC), summing to 3.0 min.", "r²SCAN+U single point, 12 runs (spin-polarised): from 9 s (20 atoms, 40 k-points, light settings) to 2.1 min (40 atoms, 96 k-points) on 16 vCPUs (AMD EPYC), summing to 5.3 min.", "r²SCAN+U search for the lowest filling of the orbitals, 2 runs (10 atoms, 3×3×3 k-mesh, spin-polarised, light settings): 15 to 28 s each on 4 vCPUs (AMD EPYC).", "r²SCAN+U relaxation (10 atoms, 100 k-points, spin-polarised, 7 steps): 17 s on 16 vCPUs (AMD EPYC).", "r²SCAN+U single point with band energies, 3 runs (10 atoms, 384 k-points, spin-polarised): from 23 s (bands at 15 k-points) to 37 s (bands at 261 k-points) on 16 vCPUs (AMD EPYC), summing to 85 s.", "Together these used 2.1 vCPU-hours."]}}